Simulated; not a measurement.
{"formula": "CuMnIrO6", "space_group": "C2/c", "property": "band gap", "method": {"name": "HSE06, without phonons or spin–orbit coupling", "program": "dft", "known_error": "In our tests on 44 magnetic insulators of 3d metals, HSE06 missed the measured gap, mostly an edge of absorption, by 0.7 eV on average, and was usually too wide."}, "notes": ["Whether the gap is direct is judged in the zone of the magnetic cell, which is twice as large as the crystal's primitive cell and folds its bands.", "Spin–orbit coupling, which is left out, may change this gap.", "An atomic sphere holds only a third to three quarters of a 4d or 5d ion's spin.", "The remaining notes are on the crystal's structure and ground state.", "r²SCAN binds monovalent Cu in oxides too weakly against divalent Cu and the metal, by about 0.1 eV for each Cu atom in our test against measurement. So it makes Cu₂O unstable against CuO and Cu, though the real one is stable.", "The magnetic orders were compared without spin–orbit coupling, which is strong on Ir, and can change which is lowest.", "r²SCAN+U can choose the wrong magnetic order, or give one to a crystal that really has none."], "caution": "Some of these results are doubtful; see the notes after them.", "structure": {"cell": {"a": 4.896, "b": 8.589, "c": 8.676, "beta": 91.66}, "sites": [["Cu", "4a", 0, 0, 0], ["Mn", "4e", 0, 0.3221, 0.25], ["Ir", "4e", 0, 0.6572, 0.25], ["O", "8f", 0.1582, 0.4881, 0.3692], ["O", "8f", 0.1742, 0.1679, 0.3716], ["O", "8f", 0.1845, 0.1859, 0.8683]], "relaxed_in": "r²SCAN+U (U = 1.7 eV on Mn)", "starting_structure": "a calculated one from the Alexandria database"}, "values": {"band_gap_eV": 1.48, "gap_type": "indirect, but nearly direct", "least_direct_gap_eV": 1.5, "band_gap_with_spin_orbit_eV": null, "sizes_of_the_largest_moments_within_atomic_spheres_μB": {"Mn": 2.57, "Ir": 1.09, "Cu": 0.78, "O": 0.22}}, "ground_state": {"method": "r²SCAN+U", "program": "dft", "energy_above_hull_meV_per_atom": 79, "band_gap_eV": 0.22, "band_gap_with_spin_orbit_eV": 0.21, "magnetic_order": "antiferromagnetic", "kind_of_order_is_decided_in_this_method": false}, "notes_on_the_results": {"notes": ["HSE06 can hold up moments and open a false gap in a compound of a 4d or 5d metal that is really a metal, as many ruthenates and molybdates are.", "HSE06 with spin–orbit coupling isn't set up here for magnets. The change that the coupling makes in r²SCAN+U would leave a gap of 1.48 eV, but what it does to this partly filled shell there needn't hold in HSE06.", "The remaining notes are on the crystal's structure and ground state.", "The crystal's relaxation began in space group P-31c with 18 atoms in the primitive cell, and didn't keep that symmetry.", "The magnetic order is undecided, since the states that were compared may fill their orbitals differently.", "The ground state's band edges weren't searched for again with spin–orbit coupling, so its gap with that may be too wide."]}, "run_times": {"this_property": ["HSE06 single point with band energies, 2 runs (36 atoms, 24 k-points, spin-polarised): 1.7 min (bands at 8 k-points) and 1.8 min (bands at 5 k-points) on 16 vCPUs (AMD EPYC)."]}}